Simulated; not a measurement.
{"subject": "AlP with Ge on 1.56% of the Al sites (3.8×10²⁰ cm⁻³)", "series": ["Dopants on 1.56% of the Al sites of AlP (3.8×10²⁰ cm⁻³)", "Ge on Al in AlP"], "host": {"name": "AlP", "space_group": "F-43m", "conventional_vectors_ang": {"a": [5.478, 0.0, 0.0], "b": [0.0, 5.478, 0.0], "c": [0.0, 0.0, 5.478]}, "about": "Its lattice was relaxed beforehand in our DFT code, with r²SCAN.", "conduction_edge_at": "X", "valence_edge_at": "Γ"}, "cell": {"about": "One neutral dopant in a periodic cell with the undoped lattice, so the dopants form an ordered array, all of them substitutional, with no pairs, clusters or compensating defects. It doesn't show whether so much can be dissolved, or how much of it would be active in a real sample. In particular, one neutral dopant can't form a negative DX centre by taking another's electron.", "formula": "Al63P64Ge", "nearest_dopants_apart_ang": 15.5, "vectors_ang": [[0.0, 10.957, 10.957], [10.957, 0.0, 10.957], [10.957, 10.957, 0.0]]}, "structure": {"method": "r²SCAN in VASP 6.6.1 (our patched build), on a k-mesh of 3×3×3, through Γ, with our own optimiser. PBEsol first relaxed 6 starts with no symmetry in a cell of 64 atoms: the dopant on its site, with its neighbours moved out or in, with a bond broken in either of two ways, and shaken. r²SCAN then relaxed the lowest few there, each with the symmetry that it nearly had, and the best once more with no symmetry and a bond stretched. The lowest, and up to three others that might be lower at this concentration, were then relaxed in this cell. A form with less symmetry is taken only if it's lower by about 0.03 eV. In r²SCAN, a dopant whose valence differs from the replaced atom's began with a moment, and unless one is given lost it, or was lower without it. A hybrid's own relaxation, which wasn't run, might trap a carrier that this leaves free.", "site": "Al site, beside 4 P", "point_group": "-43m", "keeps_the_site's_symmetry": true, "dopant's_move_ang": 0.0, "bonds_ang": ["P 2.388", "P 2.388", "P 2.388", "P 2.388"], "the_replaced_atom's_bonds_ang": ["P 2.372", "P 2.372", "P 2.372", "P 2.372"], "atoms_near_the_dopant_ang": ["Ge 0.000 0.000 0.000", "P 1.379 -1.378 -1.379", "P -1.378 1.379 -1.379", "P -1.378 -1.378 1.378", "P 1.379 1.379 1.378", "Al 2.749 2.749 -0.017", "Al -2.749 -2.749 -0.017", "Al 2.749 -0.017 2.749", "Al 0.017 -2.749 2.749", "Al -2.749 -0.017 -2.749", "Al 0.017 2.749 -2.749", "Al -0.017 2.749 2.749", "Al -2.749 0.017 2.749", "Al -2.749 2.749 0.017", "Al -0.017 -2.749 -2.749", "Al 2.749 0.017 -2.749", "Al 2.749 -2.749 0.017"]}, "lattice_strain": {"method": "r²SCAN in VASP 6.6.1 (our patched build): the doped cell's stress, less the undoped cell's and corrected for the plane waves' cutoff and the forces left on its atoms, over the host's stiffness. This is the strain that would free the cell, to first order, averaged over the dopant's orientations. It includes the free carriers' own effect. The bands below are at the undoped lattice, and the gap's further change is the undoped host's under this strain, in r²SCAN.", "known_error": "Against measured lattices, for 17 dopants in Si, Ge, diamond, GaAs, GaSb and two oxides, the median error in the strain over the dopants' density was 0.25 Å³, or 9%, with every sign right, which passed our check. In those oxides, Nb's in SrTiO₃ was 1% too large, and Sn's in In₂O₃ 37% too small. It has no layered host.", "mean_linear_strain_percent": -0.016, "linear_strain_over_the_dopants'_density_ang3": -0.41, "gap's_further_change_eV": -0.001}, "bands": {"method": "Each method is a self-consistent run in VASP 6.6.1 (our patched build) on the structure above, with a Gaussian smearing of 0.08 eV and no spin–orbit coupling. Our own script unfolds its orbitals by projecting them on the host's Bloch states. A doped cell's band edge is where most of the weight of the host's edge state has gone, so the dopant's own states may lie in the gap beyond it. Where the dopant splits degenerate states, an edge or valley is the mean of those that fold onto one k-point of the cell. Changes are from the same cell with no dopant, and an edge's own shift is against the mean potential at the cores of the host's atoms beyond the dopant's neighbours. A share on an atom is that of the weight within all the atoms' spheres. Carriers count as free where over half of their orbital (or 35%, if that gives a whole number of them) lies on the host's few states nearest the edge, or nearly all on its nearest dozen, and the edge itself holds some. Two filled orbitals that share one such state evenly count as one. The plane waves reach 430 eV, with the PAW files Al_GW, Ge_d_GW and P_GW. The undoped host's Fermi surface for that many carriers comes from fine k-meshes of its primitive cell, in the same method, at 0 K, and gives the rigid bands' values. The unfolded band's shift and slope at 2 pairs of k-points then give the values with the dopant, and those with the same carriers in a uniform background in its place. Those points lie away from the array's Bragg planes, on HSE06's surface for the nearest of 0.5, 1, 2 or 3 carriers in the cell. An ordered array also slows an orbital just by mixing in the host's states that it folds nearby, as a random alloy wouldn't. So the slope is divided by that which the same mixture of up to 14 of the nearest would have in the rigid bands. The Fermi level and the edges keep the array's repulsion between those states, except among nearly level ones, whose mean is taken. The optical mass is ne²/ε₀ωp², with ωp unscreened, so a measured plasma edge lies lower by about √ε∞. It has no enhancement by phonons. None of these functionals has the carriers' dynamical screening, which narrows a real doped crystal's gap, and only the hybrid has part of their exchange. Levels are from the doped cell's valence edge, and their ranges are over the k-points that were run. The dopant's own are the states with over a quarter of their weight on it, within the energies that were looked at.", "known_error": "The masses missed our check against measured plasma energies: for 10 pairs of host and dopant, HSE06's median error was 32%, and the meta-GGAs' 19 to 34%. In HSE06, Mo in In₂O₃ got no mass, and counts as a miss. P in Ge was within 1%, Sn in In₂O₃ about 10% too light, C in GaAs 45% too heavy, and Nb in SrTiO₃ 65% too light. Two labs' masses for Al in ZnO themselves differ by a factor of 1.8. The rise of the absorption edge, or of the Fermi level over the valence edge, missed our check: for 10 donors in oxides and GaN, HSE06's was always above the measured one, by a median of 0.24 eV, or 82%, and the meta-GGAs' by 0.23 to 0.29 eV. It had the right order in 39 of the 41 pairs of one lab's samples that differ by over 0.05 eV. The gap's narrowing by carriers missed our check: for Si in β-Ga₂O₃ and Zn in GaAs, HSE06 gave only about 12% of that inferred from measurements, and the meta-GGAs about 5%. Which of a dopant's carriers are bound, and its own levels, weren't checked against measurements, and one dopant in a cell can't be a mixture of charge states. Mo on 6.25% of In₂O₃'s In sites has no free electrons here in HSE06, though measured Mo-doped films have 2 to 5×10²⁰ cm⁻³. In our tests on F in ZnO and Al in Si, a cutoff of 620 eV with finer grids moved the meta-GGAs' change of gap, Fermi level and mass by at most 1%. For Al in 54 atoms of Si, a finer k-mesh moved HSE06's by 3%, 1% and under 1%. The array's shape matters. For 147 dopants in two shapes of cell, scaled to one concentration, r²SCAN's change of gap differed by a median of 0.012 eV (28% of it), and for one in ten by over 0.04 eV, or more than its own size. Between two shapes of cell, for 120 donors and acceptors in r²SCAN, the dopant's effect on the Fermi level differed by a median of 0.006 eV (2% of its depth), and for one in ten by over 0.04 eV (9%). Its effect on the mass differed by under 4% of the mass for nine in ten.", "r²SCAN, a meta-GGA": {"k_mesh": "3×3×3, through Γ", "spin": "It was started with a moment, and lost it.", "outcome": "The dopant mixes so strongly with the host's conduction band that its electrons are neither clearly free nor clearly bound, so they are given no number, Fermi level or mass.", "undoped_gap_eV": 1.933, "gap_change_eV": -0.008, "conduction_edge": {"shift_eV": -0.021, "weight_kept_percent": 99, "on_the_dopant_percent": 2.2}, "valence_edge": {"shift_eV": -0.012, "weight_kept_percent": 99, "on_the_dopant_percent": 0.2}, "notes": ["It may also have a state with a moment, as another method does. Their energies weren't compared."]}, "TASK, a meta-GGA made for band gaps": {"k_mesh": "3×3×3, through Γ", "spin": "It was started with a moment, and the array's moments are all parallel. An edge's level is the two spins' mean.", "outcome": "States that aren't host-like lie at the Fermi level and pin it, so each dopant gives about 0.23 free electrons to the host's conduction band, or 8.7×10¹⁹ cm⁻³. That is our estimate of what the band holds once it has one Fermi level with those states, whose own levels are held fixed. The run's coarse k-mesh counts 0.23. It's more sensitive still to the dopant's bonds, which are r²SCAN's in every method. ", "moment_bohr_magnetons": {"cell": 0.66, "in_the_dopant's_sphere": 0.14, "in_its_neighbours'": 0.14}, "undoped_gap_eV": 2.492, "gap_change_eV": -0.011, "conduction_edge": {"shift_eV": -0.021, "weight_kept_percent": 99, "on_the_dopant_percent": 2.0, "minority_spin_over_majority_eV": 0.016}, "valence_edge": {"shift_eV": -0.01, "weight_kept_percent": 100, "on_the_dopant_percent": 0.2, "minority_spin_over_majority_eV": 0.005}, "free_electrons": {"with_the_dopant": {"fermi_level_above_the_conduction_edge_eV": 0.092, "fermi_level_above_the_valence_edge_eV": 2.573}, "undoped_with_rigid_bands": {"fermi_level_above_the_conduction_edge_eV": 0.097, "optical_mass_in_electron_masses": 0.335, "unscreened_plasma_energy_eV": 0.6, "states_at_the_fermi_level_per_eV_cm3": 1.4e+21}}, "conduction_band_at_the_level_that_0.5_electrons_for_each_dopant_would_reach": {"slope_over_the_undoped_band's": 0.95, "at_each_pair_of_k_points": [0.97, 0.93], "with_only_the_seven_nearest_put_down_to_the_array": 0.93, "with_the_array's_own_slowing": 0.91, "weight_kept_percent": 82, "on_the_dopant_percent": 10.0, "mostly_in_its_shell": "s", "on_the_replaced_atom_when_undoped_percent": 0.7}, "dopant's_own_levels": [{"shell": "s", "lies": "in the conduction band", "spin": "majority", "mean_eV": 2.51, "range_eV": [2.31, 2.58], "filled_percent": 72, "on_the_dopant_percent": 30}], "energies_looked_at_eV": [-1.0, 4.9], "notes": ["The sampled k-points lie too far beyond this Fermi surface to give a mass with the dopant."]}, "LAK, a meta-GGA made for gaps and bonding": {"k_mesh": "3×3×3, through Γ", "spin": "It was started with a moment, and the array's moments are all parallel. An edge's level is the two spins' mean.", "outcome": "States that aren't host-like lie at the Fermi level and pin it, so each dopant gives about 0.36 free electrons to the host's conduction band, or 1.4×10²⁰ cm⁻³. That is our estimate of what the band holds once it has one Fermi level with those states, whose own levels are held fixed. The run's coarse k-mesh counts 0.36. It's more sensitive still to the dopant's bonds, which are r²SCAN's in every method. ", "moment_bohr_magnetons": {"in_the_dopant's_sphere": 0.09, "in_its_neighbours'": 0.1}, "undoped_gap_eV": 2.398, "gap_change_eV": -0.006, "conduction_edge": {"shift_eV": -0.018, "weight_kept_percent": 99, "on_the_dopant_percent": 2.2, "minority_spin_over_majority_eV": 0.007}, "valence_edge": {"shift_eV": -0.012, "weight_kept_percent": 99, "on_the_dopant_percent": 0.2, "minority_spin_over_majority_eV": 0.003}, "free_electrons": {"with_the_dopant": {"fermi_level_above_the_conduction_edge_eV": 0.107, "fermi_level_above_the_valence_edge_eV": 2.499, "optical_mass_in_electron_masses": 0.403, "unscreened_plasma_energy_eV": 0.684}, "undoped_with_rigid_bands": {"fermi_level_above_the_conduction_edge_eV": 0.114, "optical_mass_in_electron_masses": 0.379, "unscreened_plasma_energy_eV": 0.705, "states_at_the_fermi_level_per_eV_cm3": 1.9e+21}}, "conduction_band_at_the_level_that_0.5_electrons_for_each_dopant_would_reach": {"slope_over_the_undoped_band's": 0.97, "at_each_pair_of_k_points": [1.01, 0.94], "with_only_the_seven_nearest_put_down_to_the_array": 0.95, "with_the_array's_own_slowing": 0.92, "weight_kept_percent": 79, "on_the_dopant_percent": 11.0, "mostly_in_its_shell": "s", "on_the_replaced_atom_when_undoped_percent": 0.8}, "dopant's_own_levels": [{"shell": "s", "lies": "in the conduction band", "spin": "majority", "mean_eV": 2.45, "range_eV": [2.25, 2.52], "filled_percent": 62, "on_the_dopant_percent": 29}], "energies_looked_at_eV": [-1.2, 4.5]}, "no_result": {"HSE06": "It wasn't run in this cell."}}, "run_times": ["PBEsol relaxation of a doped cell in VASP, 6 runs (64 atoms): 183 to 322 s each on 8 vCPUs (AMD EPYC, Intel Xeon).", "r²SCAN relaxation of a doped cell in VASP (64 atoms): 636 s on 16 vCPUs (AMD EPYC).", "r²SCAN relaxation of a doped cell in VASP, 3 runs (64 to 128 atoms): 666 to 1,509 s each on 32 vCPUs (AMD EPYC).", "r²SCAN bands of the doped cell in VASP, 2 runs (128 atoms): 1,789 to 2,351 s each on 32 vCPUs (AMD EPYC, Intel Xeon).", "r²SCAN bands of the undoped cell in VASP (128 atoms): 1,491 s on 32 vCPUs (AMD EPYC).", "TASK bands of the doped cell in VASP (128 atoms): 2,430 s on 32 vCPUs (AMD EPYC).", "TASK bands of the undoped cell in VASP (128 atoms): 1,260 s on 32 vCPUs (Intel Xeon).", "LAK bands of the doped cell in VASP (128 atoms): 2,618 s on 32 vCPUs (AMD EPYC).", "LAK bands of the undoped cell in VASP (128 atoms): 799 s on 32 vCPUs (AMD EPYC).", "r²SCAN stress of the doped cell in VASP (128 atoms): 1,867 s on 32 vCPUs (AMD EPYC).", "r²SCAN stress of the undoped cell in VASP (128 atoms): 1,229 s on 32 vCPUs (AMD EPYC)."]}